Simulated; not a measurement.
{"formula": "Sr(OH)Cl", "space_group": "P6_3mc", "property": "relaxed structure and formation energy", "method": {"name": "r²SCAN", "program": "dft", "known_error": "On oxides and halides in our tests, it missed measured formation enthalpies by 0.07 eV per atom and volumes by 1% on average. Its competing phases and elements may have used any of our builds. Put on one zero, their energies agreed within 0.13 meV per atom in nine of ten, but about one magnetic run in fifty ended in another state."}, "notes": ["A learned potential took the relaxation's first steps, and DFT finished it. No distortion of lower symmetry was looked for, except any that an order of spins or orbitals brings, so the crystal may be unstable against one.", "The hull is built from a list of measured and predicted phases of these elements, in the same method. Most of those were relaxed by a learned potential and then loosely by DFT, which in a few left the potential's cell as it was.", "The formation energy leaves out zero-point energy, which matters with so much hydrogen.", "Our list of phases has no other structure of this formula, so none was compared.", "The gap in r²SCAN is typically 20 to 30% too narrow, by our tests."], "structure": {"cell": {"a": 4.152, "c": 9.944}, "sites": [["Sr", "2b", "1/3", "2/3", 0], ["O", "2a", 0, 0, 0.066], ["H", "2a", 0, 0, 0.1631], ["Cl", "2b", "1/3", "2/3", 0.3124]], "relaxed_in": "r²SCAN", "before_relaxation": {"source": "a calculated one from the Materials Project", "space_group": "P6_3mc", "cell": {"a": 4.183, "c": 10.08}, "sites": [["Sr", "2b", "1/3", "2/3", 0], ["O", "2a", 0, 0, 0.0662], ["H", "2a", 0, 0, 0.163], ["Cl", "2b", "1/3", "2/3", 0.3134]]}}, "values": {"formation_energy_eV_per_atom": -2.352, "energy_above_hull_meV_per_atom": 0, "cohesive_energy_eV_per_atom": 4.42, "band_gap_eV": 5.71, "gap_is_direct": false, "least_direct_gap_eV": 5.72, "density_g_per_cm3": 3.13, "volume_Å3_per_atom": 18.56, "magnetic_order": "none", "dimensions_of_bonding": 3, "is_polar": true, "nearest_neighbours_Å": {"O–H": 0.97, "Sr–O": 2.49, "H–Cl": 2.82}, "neighbours": {"Sr": "3 O at 2.49 Å and 4 Cl (3 at 3.04 and 1 at 3.11 Å)", "O": "1 H at 0.97 Å and 3 Sr at 2.49 Å", "H": "1 O at 0.97 Å, facing 3 Cl at 2.82 Å (O–H···Cl 122°)", "Cl": "3 H at 2.82 Å (bonded to other atoms) and 4 Sr (3 at 3.04 and 1 at 3.11 Å)"}, "lowest_mixture_of_other_formulas": [{"formula": "Sr(OH)2", "space_group": "Pnma", "share_of_atoms": 0.625, "formation_energy_eV_per_atom": -1.973, "structure_is_from": "the Materials Project"}, {"formula": "SrCl2", "space_group": "Fm-3m", "share_of_atoms": 0.375, "formation_energy_eV_per_atom": -2.853, "structure_is_from": "the Materials Project"}], "energy_above_that_mixture_meV_per_atom": -49}, "notes_on_the_results": {"notes": ["Through its 3 O and 4 Cl, Sr shares edges with 6 Sr, and corners with 6 Sr.", "The formation energy is relative to fcc Sr (ferromagnetic in r²SCAN, unlike the real metal; the moments lower that metal by about 8 meV per Sr atom), O₂ molecules, H₂ molecules and Cl₂ molecules.", "The relaxed crystal is itself among the listed phases, one from the Materials Project, and the Materials Project or the COD lists a sample in its space group.", "No moments survive from a start with parallel spins.", "The band gap is indirect, from H to Γ. The least direct gap lies at Γ."]}, "run_times": {"relaxation_and_ground_state": ["r²SCAN single point, 2 runs (8 atoms): 7 s (324 k-points) and 9 s (108 k-points, spin-polarised) on 4 vCPUs (Intel Xeon).", "r²SCAN relaxation (8 atoms, 108 k-points, 4 steps): 14 s on 4 vCPUs (Intel Xeon).", "r²SCAN single point with band energies, 2 runs (8 atoms, 108 k-points): 16 s (bands at 29 k-points) and 22 s (bands at 61 k-points) on 4 vCPUs (Intel Xeon).", "Together these used 4.5 vCPU-minutes."]}}